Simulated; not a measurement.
{"material": "amorphous Si₅₅C₄₅ at 2.680 g/cm³", "nominal_atomic_percent": {"C": 45.0, "Si": 55.0}, "how_its_cells_were_made": "Learned potentials (NEPs) cooled 6 melts of about 100 atoms (starting temperature 3400 to 3800 K) at 8.2 to 520 K/ps, at the stated density. Of several coolings of each, the amorphous one of lowest energy was annealed by the learned potential PET-MAD. The amorphous ones were 1 from NEP89 and 5 from the NEP fitted to PBEsol. VASP, in r²SCAN+rVV10 without spin, then relaxed each glass's atoms at 0 K. Springs hindered gas molecules from forming while it was hot. The density is an input. So fast a quench leaves far more dangling bonds than a real film has, and the composition may really crystallise or unmix.", "cell": "Number 1 of 6. One cell's values scatter about the glass's.", "atoms_in_the_cell": {"C": 45, "Si": 55}, "structure": {"method": "A learned potential's quench, last relaxed in r²SCAN+rVV10 by our DFT code.", "cubic_cell_side_angstrom": 10.891, "positions_angstrom": {"C": [[3.31, 6.11, 5.74], [3.89, 10.59, 1.29], [5.29, 8.87, 3.14], [4.15, 0.9, 7.27], [3.72, 4.77, 0.09], [5.96, 8.82, 10.55], [9.16, 5.11, 1.42], [3.62, 5.63, 3.12], [4.31, 6.98, 8.61], [4.97, 3.83, 5.5], [8.29, 8.12, 2.69], [3.08, 9.63, 9.24], [6.25, 6.77, 4.74], [7.15, 3.41, 3.14], [7.85, 4.35, 6.23], [10.01, 4.18, 4.17], [3.08, 0.55, 4.34], [0.7, 5.72, 10.19], [7.0, 0.19, 1.79], [3.34, 7.6, 0.76], [10.4, 9.79, 4.05], [2.67, 4.35, 8.06], [6.59, 3.25, 0.44], [6.2, 6.27, 1.4], [5.45, 0.36, 9.9], [3.98, 8.94, 6.16], [2.09, 3.44, 4.8], [9.02, 4.1, 9.34], [1.4, 7.43, 7.67], [5.88, 1.08, 4.53], [2.43, 8.59, 3.49], [3.53, 2.05, 10.03], [8.85, 7.26, 10.67], [8.91, 1.43, 4.79], [0.64, 6.97, 4.51], [6.59, 2.34, 8.2], [9.14, 7.24, 5.69], [5.89, 4.74, 8.58], [10.8, 4.83, 6.81], [0.12, 7.93, 1.44], [1.25, 3.74, 1.86], [7.23, 9.66, 4.91], [9.5, 1.95, 7.69], [4.15, 2.76, 2.48], [9.48, 2.05, 1.88]], "Si": [[4.95, 1.64, 8.75], [1.26, 1.82, 1.81], [8.39, 3.35, 4.59], [8.78, 8.68, 4.42], [7.23, 4.67, 1.63], [8.53, 9.89, 1.73], [4.38, 1.01, 5.55], [2.65, 9.7, 4.97], [4.56, 3.14, 0.56], [7.77, 0.97, 7.78], [7.52, 6.33, 6.14], [6.24, 3.77, 6.98], [5.58, 8.55, 5.03], [7.55, 2.07, 1.72], [1.99, 2.94, 9.25], [10.23, 3.83, 2.32], [6.97, 7.26, 10.62], [4.25, 6.06, 1.34], [2.47, 6.78, 4.18], [6.56, 7.44, 2.87], [10.39, 1.08, 0.43], [5.52, 2.82, 3.86], [3.59, 0.18, 10.36], [4.16, 8.22, 10.03], [3.67, 8.9, 2.13], [5.71, 10.46, 0.6], [1.43, 7.34, 0.19], [0.15, 7.85, 6.26], [10.37, 2.44, 9.32], [9.61, 0.51, 3.22], [10.31, 1.39, 6.08], [1.13, 5.58, 8.18], [6.28, 10.45, 3.42], [7.1, 3.59, 9.53], [0.57, 8.43, 3.21], [9.93, 8.91, 0.02], [0.39, 10.09, 5.71], [1.37, 8.68, 9.18], [4.21, 10.03, 7.69], [9.34, 7.01, 1.6], [1.57, 1.64, 4.39], [0.37, 3.59, 5.46], [10.23, 5.82, 5.09], [9.24, 3.94, 7.47], [4.78, 5.62, 4.72], [6.22, 6.56, 8.41], [3.39, 1.03, 2.49], [9.66, 5.5, 10.45], [3.27, 7.36, 7.07], [3.16, 4.25, 6.16], [2.73, 3.98, 3.06], [1.78, 4.37, 0.11], [7.43, 0.52, 5.53], [4.11, 5.13, 9.11], [6.31, 9.93, 8.93]]}}, "density": {"method": "It's an input.", "g_per_cm3": 2.68}, "pressure": {"method": "The static pressure at that density, in r²SCAN+rVV10 by our DFT code.", "known_error": "It was within 1.5 GPa of VASP's in 19 films. It depends on the quench, and isn't a prediction of a deposited film's stress.", "gpa": -7.9}, "thermal_conductivity": {"method": "Calculated by the harmonic theory of Allen and Feldman, in r²SCAN+rVV10 without spin, by our plane-wave PAW DFT code. That relaxed the cell's atoms again at its volume, to 0.003 eV/Å, and found its force constants by perturbation theory, at 500 eV and the k-point (¼, ¼, ¼). They were interpolated to 4×4×4 wavevectors. The long-ranged forces of the Born charges are left out in this cell, where the filled and empty levels at that k-point, which may be a defect's, lie within 0.5 eV, and the levels there are smeared by 0.05 eV. A mode's diffusivity sums its couplings to the others by the heat flux, and we gave that sum's delta function a Gaussian's standard deviation of 1.6 meV, which is four spacings of the lower half of the modes. The modes have Bose–Einstein statistics, and the structure is frozen at every temperature. Anharmonicity, the long free paths of sound waves, any electrons' heat and a film's interfaces are left out.", "known_error": "It failed its check, and can read far too low. For 17 films of silicon nitride, silicon and carbon at room temperature, it gave a median 0.7 of the measured value, and 0.4 to 1.0 for eight in ten. It told them apart no better than one constant does. Hydrogenated silicon came out at a third of the measured value, and a bulk diamond-like carbon at under a tenth. Three carbon films read 0.8 to 1.5 at room temperature, and 0.4 to 0.9 at 100 K.", "cautions": ["Some of these results are doubtful; see the notes after them."], "at_300_k_w_per_m_k": 1.18, "along_x_y_and_z_at_300_k_w_per_m_k": [1.16, 1.15, 1.24], "by_temperature_w_per_m_k": {"100 K": 0.473, "150 K": 0.755, "200 K": 0.955, "250 K": 1.09, "300 K": 1.18, "400 K": 1.3, "500 K": 1.36, "600 K": 1.39}, "notes_on_the_results": {"cautions": ["In this cell, halving or doubling the Gaussian changes the value at 100 K by 21%."]}}, "run_times": ["r²SCAN+rVV10 relaxation, perturbation theory and Allen–Feldman sums in our DFT code (100 atoms): 453 s on 16 vCPUs (AMD EPYC)."]}